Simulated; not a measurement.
{"material": "AlN with Mg on 8.33% of the cation sites and Si on 8.33% of the cation sites, as a (0001) film at +1% biaxial strain", "wanted": "its permittivity, stiffness and piezoelectric constants", "series": ["AlN with 4 Mg on cation sites and 4 X on cation sites, in a cell of 48 formula units, as a film at +1% strain: the element X changes", "AlN with 4 Mg on cation sites and 4 Si on cation sites, in a cell of 48 formula units, as a film: the strain changes", "AlN with 4 X on cation sites and 4 Si on cation sites, in a cell of 48 formula units, as a film at +1% strain: the element X changes", "AlN with n Mg on cation sites and n Si on cation sites, in a cell of 48 formula units, as a film at +1% strain: the number n changes"], "method": "Plane-wave PAW DFT in our DFT code, at 0 K, in a neutral periodic cell of 48 formula units, Al40Mg4Si4N48, with a smooth cutoff centred at 570 eV (510 in HSE06). Structures were searched with the learned potential PET-MAD, and relaxed on the forces of r²SCAN+rVV10. The cations are in one fixed quasi-random arrangement. The film is a bulk cell with no surfaces, whose plane is held at this strain from the same composition's stress-free wurtzite phase (positive is tensile). Its height is free. Values in r²SCAN, PBEsol and LDA are each relaxed again in that functional, on its own lattice. Gaps are between the last filled and the first empty level on four k-points that include Γ, after a search for lower electronic states, and HSE06's are on the r²SCAN+rVV10 structures. Optical permittivities and Born charges are by perturbation theory, on k-points that our DFT code refines. The ions' harmonic response, the stiffness and the Berry phases are by finite differences on the k-point (¼, ¼, ¼).", "definitions": "Permittivities are relative and at fixed strain, stiffnesses are at fixed field, and piezoelectric constants are the proper ones. All are those of one domain, with no part from moving walls, hopping defects or a change of phase. Axis 3 is c, from a cation to the anion that it bonds along c, and the tensors are averaged about it. d33f = e33/C33 and e31f = e31 − e33·C13/C33 are a clamped film's, kt² = e33²/(e33² + ε₀·ε33·C33), and the sound speed is the longitudinal one at open circuit. Stiffnesses are the slopes of the stress in the strained state, and C13 is that of σ3. The effective polar frequency is that at which one vibration with all the Born charges' strength would give the ions' part of the permittivity. The shifts are means along axis 3, for a field or a strain along it, and linearity is tested only there. Coordinations are Hoppe's effective ones.", "known_errors": ["Mean errors of r²SCAN+rVV10 against measurements at room temperature, with marks that were set beforehand: undoped wurtzites' stiffness, 5% on 15 values (mark 10%); undoped wurtzites' piezoelectric constants, 17% on 6 values (mark 20%); undoped wurtzites' static permittivity, 8% on 5 values (mark 15%); AlScN's stiffness, 5% on 14 values (mark 10%) and 8% on 6 changes with doping (mark 50%); AlScN's piezoelectric constants e, 10% on 11 values (mark 20%) and 22% on 2 changes with doping (mark 50%); AlScN's piezoelectric constants d, 13% on 7 values (mark 30%); d33 in wurtzite alloys other than AlScN, 57% on 4 values (mark 30%), which misses; their gain in d33, 37% on 6 changes with doping (mark 50%); AlN alloys' coupling, 36% on 7 values (mark 30%) and 65% on 2 changes with doping (mark 50%), which misses; AlN alloys' sound speed, 6% on 5 values (mark 7%) and 20% on 3 changes with doping (mark 50%); AlN alloys' static permittivity, 19% on 8 values (mark 20%); wurtzites' optical permittivity, 12% on 11 values (mark 10%) and 37% on 5 changes with doping (mark 50%), which misses.", "For AlN and its alloys alone, the sizes were off by these amounts: static permittivity −35 to +15% (9 values); constants e −13 to +24% (14 values); constants d −22 to +28% (9 values); coupling −4 to +94% (7 values); stiffness −16 to +14% (19 values); optical permittivity −6 to −3% (3 values).", "Most alloys' measured values are films' or resonators', and laboratories differ by up to about half, so that error may not all be the method's. Strained films, GaN's piezoelectric constants and hosts other than AlN, GaN and ZnO weren't checked against measurements.", "Against denser k-meshes, in three alloys, the semilocal permittivities, stiffnesses and e33 moved by 0.2% at most, and the shears' e by under 2%.", "In 8 polar cells VASP, along our DFT code's patterns of shifts, differed on average by 12.6% in the ions' part of ε33, 1.2% in e33 and 0.3% in C33.", "In 12 nitride alloys, the standard deviation between two or three quasi-random arrangements was 0 to 8% in e33, 1 to 12% in d33f and 0 to 5% in ε33."], "phases": {"wurtzite": {"static_permittivity_33": {"r²SCAN+rVV10": 9.5, "r²SCAN": 9.52, "PBEsol": 10.22, "LDA": 9.95}, "static_permittivity_11": {"r²SCAN+rVV10": 8.13, "r²SCAN": 8.16, "PBEsol": 8.66, "LDA": 8.44}, "optical_permittivity_33": {"r²SCAN+rVV10": 4.42, "r²SCAN": 4.41, "PBEsol": 4.83, "LDA": 4.73}, "optical_permittivity_11": {"r²SCAN+rVV10": 4.25, "r²SCAN": 4.23, "PBEsol": 4.61, "LDA": 4.51}, "e33_C_per_m2": {"r²SCAN+rVV10": 1.69, "r²SCAN": 1.63, "PBEsol": 1.78, "LDA": 1.85}, "e31_C_per_m2": {"r²SCAN+rVV10": -0.53, "r²SCAN": -0.51, "PBEsol": -0.57, "LDA": -0.6}, "e15_C_per_m2": {"r²SCAN+rVV10": -0.25, "r²SCAN": -0.23, "PBEsol": -0.28, "LDA": -0.3}, "d33f_pm_per_V": {"r²SCAN+rVV10": 5.05, "r²SCAN": 4.88, "PBEsol": 5.81, "LDA": 5.78}, "e31f_C_per_m2": {"r²SCAN+rVV10": -1.06, "r²SCAN": -1.01, "PBEsol": -1.18, "LDA": -1.24}, "thickness_coupling_kt2_percent": {"r²SCAN+rVV10": 9.2, "r²SCAN": 8.6, "PBEsol": 10.3, "LDA": 10.8}, "C33_GPa": {"r²SCAN+rVV10": 334, "r²SCAN": 334, "PBEsol": 306, "LDA": 320}, "C11_GPa": {"r²SCAN+rVV10": 372, "r²SCAN": 371, "PBEsol": 345, "LDA": 362}, "C12_GPa": {"r²SCAN+rVV10": 122, "r²SCAN": 119, "PBEsol": 119, "LDA": 126}, "C13_GPa": {"r²SCAN+rVV10": 105, "r²SCAN": 103, "PBEsol": 104, "LDA": 110}, "C44_GPa": {"r²SCAN+rVV10": 121, "r²SCAN": 121, "PBEsol": 110, "LDA": 115}, "sound_speed_along_c_km_per_s": {"r²SCAN+rVV10": 10.71, "r²SCAN": 10.7, "PBEsol": 10.34, "LDA": 10.48}, "gap_eV": {"r²SCAN+rVV10": 4.01, "r²SCAN": 4.02, "PBEsol": 3.31, "LDA": 3.56, "HSE06": 4.79}, "lattice_constants_A": {"r²SCAN+rVV10": [3.14, 4.952], "r²SCAN": [3.144, 4.961], "PBEsol": [3.15, 4.961], "LDA": [3.125, 4.921]}, "what_explains_them_in_r²SCAN+rVV10": {"c_over_a": 1.577, "mean_u": 0.3845, "least_and_most_buckling_of_a_column_A": [0.47, 0.66], "volume_per_cation_site_A3": 21.15, "density_g_per_cm3": 3.208, "by_element": {"Al": {"coordination": 3.9, "bond_A": 1.895, "bader_charge_e": 2.5, "born_charge_11_33_e": [2.54, 2.7], "shift_against_N_pm_per_MV_per_cm": 0.23, "shift_against_N_pm_per_percent_of_strain": 1.0}, "Mg": {"coordination": 4.0, "bond_A": 2.036, "bader_charge_e": 1.69, "born_charge_11_33_e": [1.81, 1.96], "shift_against_N_pm_per_MV_per_cm": 0.23, "shift_against_N_pm_per_percent_of_strain": 1.25}, "Si": {"coordination": 3.9, "bond_A": 1.787, "bader_charge_e": 3.13, "born_charge_11_33_e": [3.09, 3.23], "shift_against_N_pm_per_MV_per_cm": 0.16, "shift_against_N_pm_per_percent_of_strain": 0.83}, "N": {"coordination": 3.8, "bond_A": 1.889, "bader_charge_e": -2.48, "born_charge_11_33_e": [-2.53, -2.69]}}, "mean_stress_in_the_plane_GPa": 4.4, "effective_polar_frequency_11_33_per_cm": [647, 601], "ions'_part_of_the_permittivity_33": {"linear": 5.07, "between fields of ±1 MV/cm": 5.07}, "with_the_ions_clamped": {"e33_C_per_m2": -0.36, "C33_GPa": 451}, "ions'_part_of_e33_C_per_m2": {"linear": 2.05, "between strains of ±0.5%": 2.05}}}}, "changes": {"from": "AlN with Mg on 8.33% of the cation sites and Si on 8.33% of the cation sites, as a (0001) film at 0% biaxial strain", "the wurtzite phase's static permittivity along c": {"r²SCAN+rVV10": 0.19, "r²SCAN": 0.18, "PBEsol": 0.23, "LDA": 0.22, "methods_agree_on_the_sign": "yes"}, "the wurtzite phase's e33, in C/m²": {"r²SCAN+rVV10": 0.2, "r²SCAN": 0.19, "PBEsol": 0.21, "LDA": 0.21, "methods_agree_on_the_sign": "yes"}, "the wurtzite phase's d33 with its plane clamped, in pm/V": {"r²SCAN+rVV10": 0.94, "r²SCAN": 0.91, "PBEsol": 1.11, "LDA": 1.1, "methods_agree_on_the_sign": "yes"}, "the wurtzite phase's thickness coupling kt², in %": {"r²SCAN+rVV10": 2.3, "r²SCAN": 2.1, "PBEsol": 2.6, "LDA": 2.6, "methods_agree_on_the_sign": "yes"}, "the wurtzite phase's C33, in GPa": {"r²SCAN+rVV10": -29, "r²SCAN": -28, "PBEsol": -28, "LDA": -29, "methods_agree_on_the_sign": "yes"}}, "r²SCAN+rVV10_structure_of_the_wurtzite_phase": {"cell_A": [[9.421, 0.0, 0.0], [0.0, 10.878, 0.0], [0.0, 0.0, 9.905]], "fractional_positions": {"Al": "0.9993 0.9985 0.9991; 0.1675 0.2492 0.9977; 0.0013 0.1673 0.2496; 0.1651 0.4144 0.2501; 0.0011 0.9993 0.5010; 0.1689 0.2491 0.5021; 0.9990 0.1672 0.7505; 0.1667 0.4155 0.7472; 0.0002 0.4989 0.9964; 0.1700 0.7490 0.9981; 0.9984 0.6646 0.2517; 0.1674 0.9178 0.2511; 0.0010 0.5019 0.5028; 0.1596 0.7522 0.5024; 0.9999 0.6680 0.7510; 0.1652 0.9173 0.7524; 0.3341 0.9977 0.9966; 0.5009 0.2525 0.9998; 0.3335 0.1671 0.2498; 0.4980 0.4164 0.2475; 0.4963 0.2483 0.5027; 0.3349 0.1630 0.7515; 0.3328 0.5019 0.0003; 0.4981 0.7461 0.9956; 0.5031 0.9204 0.2517; 0.5047 0.7519 0.5004; 0.4996 0.9152 0.7524; 0.8319 0.2535 0.9964; 0.6640 0.1674 0.2519; 0.6657 0.9993 0.5018; 0.8331 0.2475 0.5007; 0.6652 0.1677 0.7503; 0.8336 0.4180 0.7490; 0.6676 0.5007 0.9961; 0.8330 0.7500 0.9965; 0.8302 0.9204 0.2536; 0.6661 0.5009 0.5009; 0.8355 0.7524 0.5020; 0.6695 0.6680 0.7483; 0.8355 0.9168 0.7508", "Mg": "0.3329 0.9998 0.5006; 0.5001 0.4162 0.7490; 0.3332 0.6685 0.7466; 0.6674 0.0010 0.9949", "Si": "0.3332 0.6618 0.2521; 0.3307 0.4972 0.5007; 0.8356 0.4169 0.2527; 0.6693 0.6649 0.2540", "N": "0.9982 0.9999 0.1921; 0.1658 0.2519 0.1902; 0.0005 0.1688 0.4403; 0.1722 0.4225 0.4407; 0.9998 0.0032 0.6921; 0.1656 0.2492 0.6933; 0.9985 0.1679 0.9442; 0.1677 0.4174 0.9422; 0.9905 0.4947 0.1950; 0.1773 0.7413 0.1974; 0.9972 0.6639 0.4397; 0.1553 0.9099 0.4362; 0.0002 0.4997 0.6919; 0.1542 0.7557 0.6887; 0.0012 0.6647 0.9475; 0.1649 0.9150 0.9474; 0.3342 0.9985 0.1925; 0.5003 0.2527 0.1937; 0.3317 0.1788 0.4361; 0.4914 0.4247 0.4416; 0.3318 0.9975 0.7063; 0.4988 0.2394 0.6885; 0.3340 0.1676 0.9456; 0.4991 0.4210 0.9599; 0.3299 0.5075 0.1975; 0.5018 0.7331 0.1996; 0.3330 0.6566 0.4343; 0.5101 0.9095 0.4372; 0.3217 0.4954 0.6710; 0.5131 0.7529 0.6851; 0.3325 0.6641 0.9528; 0.4911 0.9070 0.9435; 0.6680 0.0027 0.2017; 0.8321 0.2636 0.1948; 0.6663 0.1697 0.4425; 0.8341 0.4168 0.4309; 0.6688 0.0003 0.6950; 0.8343 0.2527 0.6902; 0.6673 0.1807 0.9394; 0.8344 0.4198 0.9415; 0.6784 0.5046 0.1998; 0.8222 0.7447 0.1954; 0.6696 0.6646 0.4302; 0.8340 0.9167 0.4441; 0.6791 0.5061 0.6852; 0.8349 0.7498 0.6912; 0.6675 0.6655 0.9427; 0.8452 0.9094 0.9392"}}, "run_times": ["one phase's search with PET-MAD, and its r²SCAN+rVV10 relaxations in our DFT code, 2 runs (96 atoms): 131 to 219 s each on 8 vCPUs (AMD EPYC).", "one phase's r²SCAN+rVV10 relaxations in our DFT code as a clamped film, with starts and steps from PET-MAD (96 atoms): 156 s on 8 vCPUs (Intel Xeon).", "r²SCAN+rVV10 relaxations and responses to fields and strains, for 1 phase, in our DFT code (96 atoms): 449 s on 16 vCPUs (AMD EPYC).", "the phases relaxed again in r²SCAN, in our DFT code, with steps from PET-MAD (96 atoms): 104 s on 8 vCPUs (Intel Xeon).", "r²SCAN relaxations and responses to fields and strains, for 1 phase, in our DFT code (96 atoms): 428 s on 16 vCPUs (Intel Xeon).", "the phases relaxed again in PBEsol, in our DFT code, with steps from PET-MAD (96 atoms): 113 s on 8 vCPUs (Intel Xeon).", "PBEsol relaxations and responses to fields and strains, for 1 phase, in our DFT code (96 atoms): 773 s on 16 vCPUs (Intel Xeon).", "the phases relaxed again in LDA, in our DFT code, with steps from PET-MAD (96 atoms): 97 s on 8 vCPUs (Intel Xeon).", "LDA relaxations and responses to fields and strains, for 1 phase, in our DFT code (96 atoms): 327 s on 16 vCPUs (AMD EPYC).", "HSE06 single points in our DFT code, with a search for lower electronic states (96 atoms): 151 s on 16 vCPUs (AMD EPYC)."]}